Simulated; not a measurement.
{"formula": "La3Sn", "space_group": "Pm-3m", "property": "magnetic ordering temperature, exchange couplings and magnons", "method": {"name": "r²SCAN linear response, with a classical Monte Carlo", "program": "The DFT code and UppASD 6.0.2"}, "notes": ["The spins are turned slightly, with all the electrons free to relax, and the energy is mapped on E = −Σ J e·e over pairs of unit vectors, so a positive J favours parallel spins.", "The Curie–Weiss temperature is much rougher than an ordering temperature, and can have the wrong sign where couplings compete.", "A coupling's neighbours are the number of such pairs that an atom of its first site has, on average.", "The values leave out spin–orbit coupling."], "caution": "Some of these results are doubtful; see the notes after them.", "structure": {"cell": {"a": 5.047}, "sites": [["La", "3c", 0, 0.5, 0.5], ["Sn", "1a", 0, 0, 0]], "relaxed_in": "r²SCAN", "starting_structure": "a calculated one from the Materials Project"}, "values": {"curie_temperature_K": 22, "mean_field_temperature_K": 36, "curie_weiss_temperature_K": 36, "model_keeps_the_order": true, "magnon_bandwidth_meV": 199, "mean_spins_with_what_they_induce_μB": {"La": 0.23}, "chief_couplings": [{"pair": "La–La", "distance_Å": 3.57, "neighbours": 8, "J_meV": 1.59}, {"pair": "La–La", "distance_Å": 5.05, "neighbours": 2, "J_meV": -0.58}, {"pair": "La–La", "distance_Å": 5.05, "neighbours": 4, "J_meV": 0.04}, {"pair": "La–La", "distance_Å": 6.18, "neighbours": 16, "J_meV": -0.09}, {"pair": "La–La", "distance_Å": 7.14, "neighbours": 8, "J_meV": -0.82}, {"pair": "La–La", "distance_Å": 7.14, "neighbours": 4, "J_meV": 0.34}, {"pair": "La–La", "distance_Å": 7.98, "neighbours": 16, "J_meV": 0.09}, {"pair": "La–La", "distance_Å": 9.44, "neighbours": 32, "J_meV": 0.04}, {"pair": "La–La", "distance_Å": 14.27, "neighbours": 4, "J_meV": 0.14}, {"pair": "La–La", "distance_Å": 14.27, "neighbours": 8, "J_meV": 0.1}]}, "ground_state": {"method": "r²SCAN", "program": "dft", "energy_above_hull_meV_per_atom": null, "magnetic_order": "ferromagnetic", "kind_of_order_is_decided_in_this_method": false}, "notes_on_the_results": {"notes": ["No d or f shell in it has a moment of over 0.25 μB, so the model takes the atoms with the largest moments for its spins. Such moments needn't act as rigid spins, so its temperatures may be far off.", "In this calculation it is a metal.", "All of one atom's couplings add up to: La +9.33 meV. The model fades them out between 12 and 24 Å, and each sum is of the faded ones, though the chief couplings are given whole.", "In the model this order is stable against every small turn, so no spiral, canting or other order lies lower.", "Moments this small change their size as they turn, which the model leaves out, so the temperatures may be wrong by a factor of two or more. Couplings that oppose this order cancel 62% of those that favour it. The Monte Carlo's figure is sensitive to errors in that share.", "The magnons are from linear spin-wave theory without anisotropy, and the stiffness D of ħω = Dq² is 334 meV Å². That is an exchange stiffness A of 0.73 pJ/m. But the long waves depend too much on distant couplings for that to be given as a value. The higher magnons would be broadened by the electrons' spin flips. The model holds these small moments at a fixed size, so its magnons may be far off.", "The response is on a k-mesh of 686 points, with a smearing of 0.1 eV.", "A metal's distant couplings converge slowly. In our test on 142 metals of up to 16 atoms, by the force theorem, a k-mesh 1.5 times as fine, with the couplings faded out by 36 Å, changed the mean-field temperature by a median 1%. It changed those stiffnesses and magnon speeds that we would give as values by a median 3%, and one in ten by over 14%, and it reversed the order's stability against small turns in 9 of the metals.", "The remaining notes are on the crystal's structure and ground state.", "The energy above the hull isn't given, since it didn't pass our checks.", "Learned potentials relaxed some other structures of this formula and put them higher, and DFT didn't calculate them, so one may still be lower.", "The magnetic order is undecided, since the lowest states are too close to rank with confidence. DFT often gives a metal weak moments that the real one lacks, so this one's may not be real."]}, "run_times": {"this_property": ["r²SCAN single point (4 atoms, 108 k-points, spin-polarised, light settings): 11 s on 4 vCPUs (Intel Xeon).", "r²SCAN single point with exchange couplings (4 atoms, 686 k-points, spin-polarised): 9.4 min on 8 vCPUs (Intel Xeon).", "UppASD, classical Heisenberg Monte Carlo temperature scan with the model's ground state and spin waves (3 spins and 2,094 couplings per cell, supercells of some thousands of spins): 4.1 min on 4 vCPUs (AMD EPYC).", "Together these used 92 vCPU-minutes."]}}